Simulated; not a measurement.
{"formula": "Sr3(BO3)As", "space_group": "P6_3/mmc", "property": "band gap", "method": {"name": "HSE06, without phonons or spin–orbit coupling, but for the values that name the coupling", "program": "dft", "known_error": "In our tests on 150 semiconductors to which it gave 1 to 4 eV, HSE06 missed the measured gap by 0.3 eV on average, and was up to about 1 eV too narrow in ionic ones."}, "structure": {"cell": {"a": 5.282, "c": 12.999}, "sites": [["Sr", "2b", 0, 0, 0.25], ["Sr", "4f", "1/3", "2/3", 0.6037], ["B", "2c", "1/3", "2/3", 0.25], ["As", "2a", 0, 0, 0], ["O", "6h", 0.4841, 0.9682, 0.25]], "relaxed_in": "r²SCAN", "starting_structure": "a calculated one, made by putting other elements into a structure from the Materials Project or the Crystallography Open Database and relaxing it with the learned potential PET-OMat"}, "values": {"band_gap_eV": 2.78, "gap_type": "indirect", "valence_top_at": "K", "conduction_bottom_at": "Γ", "least_direct_gap_eV": 2.96, "least_direct_gap_at": "Γ", "band_gap_with_spin_orbit_eV": 2.77}, "ground_state": {"method": "r²SCAN", "program": "dft", "energy_above_hull_meV_per_atom": 0, "band_gap_eV": 2.48, "magnetic_order": "none"}, "notes_on_the_results": {"notes": ["The gap with spin–orbit coupling is HSE06's, less the 0.01 eV that the coupling takes from the gap in r²SCAN on this structure."]}, "run_times": {"this_property": ["HSE06 single point with band energies (16 atoms, 50 k-points, bands at 4 k-points): 31 s on 16 vCPUs (AMD EPYC).", "r²SCAN+SOC single point with band energies (16 atoms, 50 k-points, with a search for the band edges over many further k-points): 12 s on 16 vCPUs (AMD EPYC).", "Together these used 11 vCPU-minutes.", "Of these, the runs added for a study of the band edges with spin–orbit coupling (methods run: r²SCAN+SOC) used 3.2 vCPU-minutes.", "A calculation may also rest on runs that weren't added for it."]}}